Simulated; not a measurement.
{"formula": "Al2SiO5", "space_group": "Pnnm", "property": "point defect", "of": {"defect": "Mg on Al's site", "site": ["Al", "4e", 0, 0, 0.2418]}, "method": {"name": "HSE06 supercell at one k-point, with the atoms held where r²SCAN left them after a search in PBEsol, and corrected for its size", "program": "VASP 6.6.1, with our DFT code for the band gap and the permittivities, and pydefect 0.10.1 for the correction", "known_error": "Only two deep acceptors' levels were checked, which were 0.06 and 0.13 eV deeper than measured; it binds localised holes less deeply than our study in r²SCAN, by up to 2 eV in the widest gaps."}, "notes": ["Only the nearest neighbours are listed, so longer bonds may be left out.", "The remaining notes are on the crystal's structure and ground state.", "The gap in r²SCAN is typically 20 to 30% too narrow, by our tests."], "caution": "Some of these results are doubtful; see the notes after them.", "values": {"host_band_gap_eV": 6.83, "stable_charges": [0, -1], "further_charges_may_be_stable": true, "transition_levels": [{"charges": "0/-1", "above_valence_band_eV": 1.25, "below_conduction_band_eV": 5.58}]}, "structure": {"cell": {"a": 7.791, "b": 7.897, "c": 5.558}, "sites": [["Al", "4e", 0, 0, 0.2418], ["Al", "4g", 0.1297, 0.3612, 0], ["Si", "4g", 0.2462, 0.7484, 0], ["O", "4g", 0.0773, 0.1371, 0], ["O", "4g", 0.1029, 0.5999, 0], ["O", "4g", 0.4247, 0.6376, 0], ["O", "8h", 0.2298, 0.8666, 0.2396]], "relaxed_in": "r²SCAN", "starting_structure": "a measured one from the Crystallography Open Database"}, "ground_state": {"method": "r²SCAN", "program": "our DFT code", "energy_above_hull_meV_per_atom": 0, "magnetic_order": "none"}, "notes_on_the_results": {"notes": ["Charges from +1 to −1 were calculated, in a supercell of 64 atoms whose images lie 9.6 Å apart. There, at one mean-value k-point, away from Γ, VASP relaxed ten defect structures with PBEsol, and then, with r²SCAN, the best at each charge that the defect held. A relaxation stops, often at its first step in the second functional, once it is predicted to gain under 4 meV more in the first or 8 meV in the second, and that gain is counted. One that runs out of steps may have up to 50 meV left. The size correction (after Kumagai and Oba) uses a static permittivity of 5.4 to 8.6 by axis. Of two sites it is on the one that is lowest at a charge of −1, by 0.38 eV in PBEsol. Its other charges were started only there, and on another site its levels may differ.", "VASP then ran HSE06 on two of the defect's structures and on the perfect cell, with the atoms held. Those are the states that were stable in r²SCAN or might become so, and the hybrid hasn't tested any other charge. The valence-band top is the perfect cell's highest level, moved by r²SCAN's step from its k-point to the true top, and the gap of 6.8 eV is HSE06's by our DFT code.", "As the Fermi level rises through the gap, the defect's charge goes from 0 to −1. (0/−1) lies 1.25 eV above the valence-band top and 5.58 eV below the conduction-band bottom. No positive state was found to be stable in the gap (but no starting structure put a second hole into the first one's distortion).", "Counting from the valence-band top, the study from r²SCAN's energies, in the same gap, has (0/−1) at 2.25 eV. That study's energy at a charge of 0 isn't plain r²SCAN's, whose self-interaction tends to spread a carrier. The trapped hole's energy is taken from its orbital, as calculated in the same structure without that carrier.", "At a charge of −1, it has 6 O at 1.96 to 2.16 Å, where Al had 6 O at 1.83 to 2.08 Å. At a charge of 0, with one unpaired electron and 78% of the atoms' spin on one O, it has 6 O at 1.95 to 2.15 Å, where Al had 6 O at 1.83 to 2.08 Å.", "With self-interaction taken out, the study in r²SCAN traps a hole 2.25 eV from the valence-band top, at a charge of 0. Methods can differ by half an eV or more on such a carrier, even on one structure.", "HSE06 often makes so wide a gap too narrow, by a few tenths of an eV or, in the widest, by over 2 eV, so levels may lie further from one edge or both than is given, and one just inside the true gap may be missed.", "Another form of this crystal is 2 meV per atom lower, so this one may be unstable to a distortion that this supercell can't hold."]}, "run_times": {"this_property": ["Our DFT code, r²SCAN single point (32 atoms, 24 k-points): 11 s on 4 vCPUs (AMD EPYC).", "Our DFT code, HSE06 single point (32 atoms, 16 k-points): 43 s on 16 vCPUs (AMD EPYC).", "Our DFT code, r²SCAN single point with band energies (32 atoms, 54 k-points, bands at 4 k-points): 16 s on 4 vCPUs (AMD EPYC).", "Our DFT code, r²SCAN DFPT Γ-point phonons, permittivity and Born charges with their ground state (32 atoms, 24 k-points, further k-points of its own for the field's response): 50 s on 16 vCPUs (AMD EPYC).", "pydefect, finite-size charge corrections, 17 runs: 2 to 3 s each on 4 vCPUs (AMD EPYC), summing to 43 s.", "Its runs, timed or not, include those on the perfect crystal, and the semilocal search for the defect's structures."]}}